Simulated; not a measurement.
{"formula": "LiY3SiS7", "space_group": "P6_3", "property": "relaxed structure and formation energy", "method": {"name": "r²SCAN", "program": "dft", "known_error": "On compounds other than oxides and halides in our tests, it missed measured formation enthalpies by 0.06 eV per atom and volumes by 1.6% on average. Its competing phases and elements may have used any of our builds. Put on one zero, their energies agreed within 0.13 meV per atom in nine of ten, but about one magnetic run in fifty ended in another state."}, "notes": ["A learned potential took the relaxation's first steps, and DFT finished it. No distortion of lower symmetry was looked for, except any that an order of spins or orbitals brings, so the crystal may be unstable against one.", "The hull is built from a list of measured and predicted phases of these elements, in the same method. Most of those were relaxed by a learned potential and then loosely by DFT, which in a few left the potential's cell as it was.", "In our tests the cohesive energies of 22 transition metals missed by 0.4 eV per atom on average, and a compound carries its elements' errors in proportion.", "A label such as S1 counts that element's sites, in the structure's order.", "Our list of phases has no other structure of this formula, so none was compared.", "The gap in r²SCAN is typically 20 to 30% too narrow, by our tests."], "structure": {"cell": {"a": 9.818, "c": 5.747}, "sites": [["Li", "2a", 0, 0, 0], ["Y", "6c", 0.1339, 0.3592, 0.2817], ["Si", "2b", "1/3", "2/3", 0.8667], ["S", "2b", "1/3", "2/3", 0.5004], ["S", "6c", 0.0946, 0.2484, 0.7358], ["S", "6c", 0.1056, 0.5817, 0.0146]], "relaxed_in": "r²SCAN", "before_relaxation": {"source": "a guess, made by putting other elements into another crystal's structure, and relaxing or resizing it with learned potentials", "space_group": "P6_3", "cell": {"a": 9.904, "c": 5.628}, "sites": [["Li", "2a", 0, 0, 0], ["Y", "6c", 0.1257, 0.357, 0.2663], ["Si", "2b", "1/3", "2/3", 0.8542], ["S", "2b", "1/3", "2/3", 0.4827], ["S", "6c", 0.088, 0.2475, 0.7419], ["S", "6c", 0.1079, 0.5872, 0.0035]]}}, "values": {"formation_energy_eV_per_atom": -1.916, "energy_above_hull_meV_per_atom": 0, "cohesive_energy_eV_per_atom": 5.19, "band_gap_eV": 2.68, "gap_is_direct": false, "least_direct_gap_eV": 2.77, "density_g_per_cm3": 3.64, "volume_Å3_per_atom": 19.99, "magnetic_order": "none", "dimensions_of_bonding": 3, "is_polar": true, "nearest_neighbours_Å": {"Si–S": 2.11, "Li–S": 2.53, "Y–S": 2.73}, "neighbours": {"Li": "6 S (3 at 2.53 and 3 at 2.62 Å) [LiS₆ octahedron]", "Y": "8 S at 2.73 to 3.28 Å", "Si": "4 S (1 at 2.11 and 3 at 2.13 Å) [SiS₄ tetrahedron, angles 105 to 113°]", "S1": "1 Si at 2.11 Å and 3 Y at 2.94 Å", "S2": "2 Li at 2.53 and 2.62 Å and 4 Y (3 at 2.73 to 2.78 and 1 at 3.28 Å)", "S3": "1 Si at 2.13 Å and 3 Y (1 at 2.80, 1 at 2.87 and 1 at 3.00 Å)"}, "shortest_distances_of_other_pairs_Å": {"Li–Li": 2.87, "Li–Y": 3.33, "Y–Si": 3.57}, "lowest_mixture_of_other_formulas": [{"formula": "Y4Si3S12", "space_group": "P2_1/c", "share_of_atoms": 0.528, "formation_energy_eV_per_atom": -1.633, "structure_is_by_analogy": true}, {"formula": "LiYS2", "space_group": "R-3m", "share_of_atoms": 0.333, "formation_energy_eV_per_atom": -2.123, "structure_is_from": "the Materials Project"}, {"formula": "Y2S3", "space_group": "Ia-3", "share_of_atoms": 0.139, "formation_energy_eV_per_atom": -2.408, "structure_is_by_analogy": true}], "energy_above_that_mixture_meV_per_atom": -12}, "notes_on_the_results": {"notes": ["Through its 6 S, Li shares faces with 2 Li and 6 Y, and corners with 6 Y. Through its 8 S, Y shares faces with 2 Li and 2 Y, edges with 4 Y and 1 Si, and corners with 2 Li, 6 Y and 2 Si. Through its 4 S, Si shares edges with 3 Y, and corners with 6 Y.", "The formation energy is relative to bcc Li, hcp Y (ferromagnetic in r²SCAN, unlike the real metal; the moments lower that metal by about 40 meV per Y atom), diamond Si and orthorhombic S₈.", "The Y₂S₃ in the mixture lies 9 meV per atom below a measured form, which is in space group P2_1/m (COD 4030479).", "The relaxed crystal is itself among the listed phases, one built by analogy with a form of Y₃CuSiS₇.", "No moments survive from a start with parallel spins.", "The band gap is indirect, from a point near k = (0, 0, 0.07) to K. The least direct gap lies at K. Here k is in the reciprocal axes of the conventional cell."]}, "run_times": {"relaxation_and_ground_state": ["The learned potential PET-MAD, first guess at the structure, which DFT may not use (24 atoms): 14 s on 4 vCPUs (AMD EPYC).", "r²SCAN single point (24 atoms, 36 k-points, spin-polarised): 39 s on 4 vCPUs (Intel Xeon).", "r²SCAN single point (24 atoms, 112 k-points): 7 s on 16 vCPUs (AMD EPYC).", "r²SCAN relaxation (24 atoms, 36 k-points, 8 steps): 13 s on 16 vCPUs (AMD EPYC).", "r²SCAN single point with band energies, 2 runs (24 atoms, 36 k-points): 7 s (bands at 19 k-points) and 15 s (bands at 53 k-points) on 16 vCPUs (AMD EPYC).", "r²SCAN single point with band energies (24 atoms, 36 k-points, bands at 6 k-points): 64 s on 4 vCPUs (Intel Xeon).", "Together these used 19 vCPU-minutes."]}}